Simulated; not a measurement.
{"formula": "C7H2Ag2O6", "space_group": "C2/c", "property": "spin–orbit splittings at the band edges", "method": {"name": "r²SCAN with spin–orbit coupling", "program": "dft", "known_error": "In our tests on 11 semiconductors with no atom heavier than tellurium, r²SCAN's split-off energies were typically 5% under the measured ones (in Carrier and Wei, arXiv:cond-mat/0403409), while its gaps are usually too narrow, and its spin splittings have had only one test against measurement (Sakano et al., arXiv:1205.3005)."}, "notes": ["The bands, and so the gap, were made self-consistent with spin–orbit coupling, with no atom moved.", "The crystal has an inversion, which with time reversal keeps every level twofold, so no band's spins are split.", "Coordinates of k are in the reciprocal axes of the conventional cell.", "The remaining notes are on the crystal's structure and ground state.", "r²SCAN+rVV10 puts Cu's and Ag's filled d levels too high, so such a compound's gap is typically 0.8 to 1.5 eV too narrow, and can close."], "values": {"r²SCAN_gap_without_the_coupling_eV": 1.9, "r²SCAN_gap_with_the_coupling_eV": 1.88, "valence_top_at": "Γ", "conduction_bottom_at": "near k = (0.28, 0, −0.25)", "valence_spin_splitting_meV": 0, "valence_spin_splitting_coefficient_α_eV_Å": 0, "conduction_spin_splitting_meV": 0, "conduction_spin_splitting_coefficient_α_eV_Å": 0}, "structure": {"cell": {"a": 3.918, "b": 16.32, "c": 11.227, "beta": 97.4}, "sites": [["Ag", "8f", 0.1927, 0.2039, 0.3825], ["H", "8f", 0.2626, 0.4719, 0.5897], ["C", "4e", 0, 0.5452, 0.25], ["C", "8f", 0.1426, 0.4154, 0.1653], ["C", "8f", 0.1425, 0.4982, 0.1598], ["C", "8f", 0.18, 0.1424, 0.9112], ["O", "4e", 0, 0.3744, 0.25], ["O", "4e", 0, 0.6225, 0.25], ["O", "8f", 0.0453, 0.1116, 0.9959], ["O", "8f", 0.1707, 0.2163, 0.8783]], "relaxed_in": "r²SCAN+rVV10", "starting_structure": "a measured one from the Crystallography Open Database"}, "ground_state": {"method": "r²SCAN+rVV10", "program": "dft", "energy_above_hull_meV_per_atom": 276, "magnetic_order": "none"}, "notes_on_the_results": {"notes": ["Without the coupling, neither edge is a threefold level that lies clear of the other bands, so no split-off energy is given.", "The remaining notes are on the crystal's structure and ground state.", "Its volume ends 6% smaller and its cell's c ends 6% shorter than in the measured structure from which it began."]}, "run_times": {"this_property": ["r²SCAN single point (34 atoms, 24 k-points): 12 s on 4 vCPUs (AMD EPYC).", "r²SCAN single point (34 atoms, 120 k-points): 15 s on 16 vCPUs (AMD EPYC).", "r²SCAN single point with band energies, 3 runs (34 atoms, 24 k-points): from 9 s (bands at 30 k-points) to 18 s (bands at 84 k-points) on 16 vCPUs (AMD EPYC), summing to 39 s.", "r²SCAN+SOC single point with band energies (34 atoms, 24 k-points, with a search for the band edges over many further k-points): 29 s on 16 vCPUs (AMD EPYC).", "Together these used 23 vCPU-minutes."]}}